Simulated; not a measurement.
{"formula": "C9H13N5S2", "space_group": "P-1", "property": "relaxed structure and formation energy", "method": {"name": "r²SCAN+rVV10", "program": "dft", "known_error": "On molecular and organic crystals with hydrogen in our tests, none with a Hubbard U, it put 14 formation energies 0.1 eV per atom below their measured enthalpies, and made volumes 5% too small, on average. Its competing phases and elements may have used any of our builds. Put on one zero, their energies agreed within 0.13 meV per atom in nine of ten, but about one magnetic run in fifty ended in another state."}, "notes": ["The hull is built from a list of measured and predicted phases of these elements, in the same method. Most of those were relaxed by a learned potential and then loosely by DFT, which in a few left the potential's cell as it was.", "The formation energy leaves out zero-point energy, which matters with so much hydrogen, and in our tests those of compounds rich in N–H bonds lay 0.06 to 0.19 eV per atom below their measured enthalpies.", "The cohesive energy is relative to free atoms, and not to free molecules.", "An organic compound can lie far above the hull and still keep, since its bonds change only over high barriers.", "The groups are judged by their atoms' distances, and leave out bonds to metals.", "A label such as C1 counts that element's sites, in the structure's order.", "The formation energy is relative to graphite, H₂ molecules, N₂ molecules and orthorhombic S₈.", "Our list of phases has no other structure of this formula, so none was compared.", "In a crystal of molecules, the gap in r²SCAN+rVV10 was typically 35 to 45% narrower than by G₀W₀ in our tests."], "structure": {"cell": {"a": 5.807, "b": 9.292, "c": 10.934, "alpha": 89.26, "beta": 73.73, "gamma": 75.2}, "sites": [["C", "2i", 0.0314, 0.2321, 0.3378], ["C", "2i", 0.0994, 0.0767, 0.3208], ["C", "2i", 0.1273, 0.6124, 0.0715], ["C", "2i", 0.1538, 0.6906, 0.7135], ["C", "2i", 0.1666, 0.9201, 0.8015], ["C", "2i", 0.1843, 0.1491, 0.9115], ["C", "2i", 0.2594, 0.7653, 0.7829], ["C", "2i", 0.2739, 0.5984, 0.3575], ["C", "2i", 0.3495, 0.8421, 0.3841], ["H", "2i", 0.0134, 0.5519, 0.1381], ["H", "2i", 0.0595, 0.8129, 0.331], ["H", "2i", 0.1171, 0.2881, 0.3917], ["H", "2i", 0.1334, 0.8261, 0.1354], ["H", "2i", 0.1114, 0.5633, 0.3525], ["H", "2i", 0.1296, 0.582, 0.9753], ["H", "2i", 0.2176, 0.5701, 0.6977], ["H", "2i", 0.3158, 0.5802, 0.0798], ["H", "2i", 0.3242, 0.5598, 0.4436], ["H", "2i", 0.3556, 0.0533, 0.4216], ["H", "2i", 0.4011, 0.9408, 0.9075], ["H", "2i", 0.4065, 0.7075, 0.8226], ["H", "2i", 0.4302, 0.5487, 0.2745], ["N", "2i", 0.0053, 1.0038, 0.2511], ["N", "2i", 0.0328, 0.7713, 0.1], ["N", "2i", 0.2123, 0.759, 0.3576], ["N", "2i", 0.2579, -0.0002, 0.875], ["N", "2i", 0.2738, 0.9936, 0.3768], ["S", "2i", 0.368, 0.2248, 0.972], ["S", "2i", 0.3925, 0.2317, 0.5698]], "relaxed_in": "r²SCAN+rVV10", "before_relaxation": {"source": "a measured one from the Crystallography Open Database", "space_group": "P-1", "cell": {"a": 5.798, "b": 9.447, "c": 11.167, "alpha": 87.65, "beta": 75.04, "gamma": 75.42}, "sites": [["C", "2i", 0.0352, 0.221, 0.3295], ["C", "2i", 0.1029, 0.0692, 0.3165], ["C", "2i", 0.1208, 0.6116, 0.08], ["C", "2i", 0.1473, 0.7038, 0.7254], ["C", "2i", 0.1618, 0.9287, 0.806], ["C", "2i", 0.1856, 0.1539, 0.9094], ["C", "2i", 0.2526, 0.7776, 0.793], ["C", "2i", 0.2676, 0.5997, 0.3759], ["C", "2i", 0.3504, 0.8396, 0.3895], ["H", "2i", 0.012, 0.5595, 0.1363], ["H", "2i", 0.0785, 0.8012, 0.3417], ["H", "2i", 0.1111, 0.271, 0.3741], ["H", "2i", 0.1206, 0.8129, 0.1347], ["H", "2i", 0.1225, 0.5652, 0.3745], ["H", "2i", 0.1246, 0.5911, 0.9941], ["H", "2i", 0.2012, 0.6003, 0.7165], ["H", "2i", 0.2876, 0.5786, 0.0917], ["H", "2i", 0.3127, 0.5727, 0.454], ["H", "2i", 0.3564, 0.0399, 0.4066], ["H", "2i", 0.3783, 0.9558, 0.9055], ["H", "2i", 0.381, 0.7272, 0.8289], ["H", "2i", 0.4055, 0.5545, 0.3062], ["N", "2i", 0.0103, 0.996, 0.2488], ["N", "2i", 0.0291, 0.7676, 0.1065], ["N", "2i", 0.2119, 0.7574, 0.3654], ["N", "2i", 0.2557, 0.0078, 0.8771], ["N", "2i", 0.2794, 0.9879, 0.3747], ["S", "2i", 0.3699, 0.2262, 0.9702], ["S", "2i", 0.3949, 0.2299, 0.5592]]}}, "values": {"formation_energy_eV_per_atom": -0.102, "energy_above_hull_meV_per_atom": 137, "cohesive_energy_eV_per_atom": 4.58, "band_gap_eV": 3.04, "gap_is_direct": false, "least_direct_gap_eV": 3.11, "density_g_per_cm3": 1.55, "volume_Å3_per_atom": 9.42, "magnetic_order": "none", "covalent_groups_of_non_metals_per_formula_unit": {"C9H13N5S2": 1}, "dimensions_of_bonding": 0, "is_polar": false, "nearest_neighbours_Å": {"H–N": 1.02, "C–H": 1.08, "C–N": 1.33, "C–S": 1.69}, "neighbours": {"C1, C4 and C7": "1 H at 1.08 to 1.09 Å and 2 C at 1.39 to 1.40 Å (C–C–C 117 to 121°)", "C2 and C5": "2 N at 1.33 to 1.39 Å and 1 C at 1.40 Å", "C3 and C8": "3 H at 1.09 Å and 1 N at 1.44 Å", "C6 and C9": "2 N at 1.33 to 1.37 Å (118° apart) and 1 S at 1.69 Å", "H1, H3, H5, H6, H7, H8, H9, H12 and H13": "1 C at 1.08 to 1.09 Å", "H2 and H4": "1 N at 1.02 Å, facing 1 N at 1.94 to 1.96 Å (N–H···N 127°)", "H10 and H11": "1 N at 1.02 Å, facing 1 S at 2.40 to 2.42 Å (N–H···S 159 to 162°)", "N1": "2 C at 1.33 Å (120° apart)", "N2, N3, N4 and N5": "1 H at 1.02 Å and 2 C at 1.33 to 1.44 Å (C–N–C 124 to 130°)", "S1 and S2": "1 C at 1.69 Å"}, "lowest_mixture_of_other_formulas": [{"formula": "(NH4)2S", "space_group": "Fm-3m", "share_of_atoms": 0.443, "formation_energy_eV_per_atom": -0.377, "structure_is_from": "OQMD"}, {"formula": "C", "share_of_atoms": 0.27}, {"formula": "C3H6N6", "space_group": "P2_1/c", "share_of_atoms": 0.201, "formation_energy_eV_per_atom": -0.23}, {"formula": "(NH4)2S5", "space_group": "P2_1/c", "share_of_atoms": 0.086, "formation_energy_eV_per_atom": -0.3, "structure_is_from": "the Materials Project"}], "energy_above_that_mixture_meV_per_atom": 137}, "measured": ["Measured at 120 K: a = 5.798 Å, b = 9.447 Å, c = 11.167 Å, α = 87.65°, β = 75.04° and γ = 75.42° (Lenthall et al., CrystEngComm, 2011; COD 7205696). The relaxed volume is 4.4% smaller. In the measured cell, the relaxed fractional coordinates put every atom but H within 0.20 Å of its measured place, and every H within 0.35 Å. A measured place of H is often rough, above all where it was found with X-rays, which hardly see H and put it too near the atom that it is bonded to."], "notes_on_the_results": {"notes": ["DFT reaches this structure both by itself and after a learned potential has taken the relaxation's first steps. No distortion of lower symmetry was looked for, except any that an order of spins or orbitals brings, so the crystal may be unstable against one.", "The strongest bonds, judged by their lengths, form separate C₉H₁₃N₅S₂ groups, and the shortest contact between those is H–H at 2.16 Å. Between atoms other than H it is C–N at 3.23 Å.", "No moments survive from a start with parallel spins.", "The band gap is indirect, from the zone-boundary point k = (0, 0.5, −0.5) to the zone-boundary point k = (0.5, 0.5, 0.5). The least direct gap lies at a point near k = (0.18, −0.41, 0.39). Here k is in the reciprocal axes of the conventional cell."]}, "run_times": {"relaxation_and_ground_state": ["The learned potential PET-MAD, first guess at the structure, which DFT may not use (58 atoms): 32 s on 4 vCPUs (AMD EPYC).", "r²SCAN+rVV10 single point, 2 runs (58 atoms, spin-polarised): 13 s (16 k-points) and 16 s (18 k-points) on 16 vCPUs (AMD EPYC).", "r²SCAN+rVV10 relaxation, 5 runs (58 atoms): from 10 s (24 k-points, 2 steps) to 25 s (84 k-points, 2 steps) on 16 vCPUs (AMD EPYC), summing to 95 s.", "r²SCAN+rVV10 single point with band energies, 3 runs (58 atoms, 24 k-points): from 10 s (bands at 15 k-points) to 24 s (bands at 111 k-points) on 16 vCPUs (AMD EPYC), summing to 55 s.", "Together these used 50 vCPU-minutes."]}}